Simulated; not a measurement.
{"formula": "ScPtAg2", "space_group": "I4/mmm", "property": "plasma frequency and Fermi velocity", "method": {"name": "r²SCAN", "program": "The DFT code and BoltzTraP2 26.3.1", "known_error": "In our tests on 28 metals, its plasma frequencies missed the measured ones by 13% in the median and were mostly too high, most of all in the magnets Fe and FeSn, at 1.7 and 2.6 times the measured."}, "notes": ["BoltzTraP2 interpolated the bands from 278 irreducible k-points. The sums over the Fermi surface are at 300 K, without spin–orbit coupling. The plasma frequency is Drude's, unscreened. All electrons are taken to have one mean free path λ, which isn't calculated. Correlations that make electrons heavier are left out."], "structure": {"cell": {"a": 3.907, "c": 8.958}, "sites": [["Sc", "2a", 0, 0, 0], ["Pt", "2b", 0, 0, 0.5], ["Ag", "4d", 0, 0.5, 0.25]], "relaxed_in": "r²SCAN", "starting_structure": "a calculated one from the Alexandria database"}, "values": {"plasma_frequency_eV": 4.67, "rms_fermi_velocity_1e5_m_per_s": 5.95, "resistivity_times_mean_free_path_1e-16_ohm_m2": 15.5, "lowest_plasma_frequency_eV": 4.09, "highest_plasma_frequency_eV": 4.94, "resistivity_times_mean_free_path_along_best_axis_1e-16_ohm_m2": 14.0, "resistivity_times_mean_free_path_along_worst_axis_1e-16_ohm_m2": 19.6}, "ground_state": {"method": "r²SCAN", "program": "dft", "energy_above_hull_meV_per_atom": 85, "magnetic_order": "none"}, "notes_on_the_results": {"notes": ["The plasma frequency is 4.94 eV in the ab plane and 4.09 along c, with a root mean square of 4.67. On their own k-mesh, these sums have 0.40 states per eV and atom at the Fermi level.", "The resistivity times λ is 14.0 × 10⁻¹⁶ Ω m² in the ab plane and 19.6 along c, with a harmonic mean of 15.5."]}, "run_times": {"this_property": ["r²SCAN single point with band energies, 3 runs (4 atoms, 600 k-points): from 11 s (bands at 114 k-points) to 18 s (bands at 320 k-points) on 4 vCPUs (AMD EPYC), summing to 44 s.", "BoltzTraP2, band interpolation and Boltzmann transport, 2 runs (4 atoms, 3 bands): 8 s (114 irreducible k-points) and 9 s (278 irreducible k-points) on 4 vCPUs (AMD EPYC).", "Together these used 4.1 vCPU-minutes."]}}